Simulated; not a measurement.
{"formula": "Rb3KAg2H6", "space_group": "P-3m1", "property": "effective masses", "method": {"name": "r²SCAN without spin–orbit coupling or phonons, as the bare bands' conductivity masses, averaged over each edge's carriers at 300 K", "program": "The DFT code and BoltzTraP2 26.3.1", "known_error": "We have no test on bands as narrow as its holes', whose masses depend strongly on the functional, and whose real carriers often hop as small polarons, while in our tests the electrons' masses of 12 semiconductors were 8% off HSE06's."}, "notes": ["A carrier's mass is the harmonic mean over directions.", "The distance to the next band is the least at one k-point, among the states within 0.1 eV of the edge.", "Spin–orbit coupling splits a degenerate valence top, and can make the holes' density-of-states mass lighter.", "The remaining notes are on the crystal's structure and ground state.", "The gap in r²SCAN is typically 20 to 30% too narrow, by our tests."], "structure": {"cell": {"a": 6.498, "c": 7.563}, "sites": [["Rb", "1a", 0, 0, 0], ["Rb", "2d", "1/3", "2/3", 0.2824], ["K", "1b", 0, 0, 0.5], ["Ag", "2d", "1/3", "2/3", 0.7386], ["H", "6i", 0.1767, 0.8233, 0.7341]], "relaxed_in": "r²SCAN", "starting_structure": "a calculated one from the Alexandria database"}, "values": {"electron_mass_mₑ": 1.4, "electron_masses_by_direction_mₑ": {"in the ab plane": 1.1, "along c": 3.1}, "electron_density_of_states_mass_mₑ": 2.0, "effective_density_of_conduction_states_at_300_K_per_cm3": 6.9e+19, "conduction_bottom_at": "Γ", "distance_to_the_next_conduction_band_eV": 1.1, "hole_mass_mₑ": 4.9, "hole_masses_by_direction_mₑ": {"in the ab plane": 5.9, "along c": 3.6}, "hole_density_of_states_mass_mₑ": 10, "effective_density_of_valence_states_at_300_K_per_cm3": 8e+20, "valence_top_at": "Γ", "distance_to_the_next_valence_band_eV": 0.0}, "ground_state": {"method": "r²SCAN", "program": "dft", "energy_above_hull_meV_per_atom": 19, "magnetic_order": "none"}, "notes_on_the_results": {"notes": ["Two bands meet at the valence top, to within 5 meV."]}, "run_times": {"this_property": ["r²SCAN single point with band energies, 2 runs (12 atoms, 36 k-points): 5 s (bands at 2 k-points) and 13 s (bands at 31 k-points) on 4 vCPUs (Intel Xeon).", "r²SCAN single point with band energies, 4 runs (12 atoms, 36 k-points): from 6 s (bands at 258 k-points) to 13 s (bands at 198 k-points) on 16 vCPUs, summing to 41 s.", "BoltzTraP2, band interpolation and Boltzmann transport (12 atoms, 6 bands, 459 irreducible k-points): 5 s on 4 vCPUs (Intel Xeon).", "Together these used 12 vCPU-minutes."]}}